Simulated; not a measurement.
{"material": "amorphous SiO₂/largely crystalline HfO₂ with an oxide layer of 75% Ca and 25% P", "family": "dipole layers between amorphous silica and largely crystalline hafnia", "design": {"dopant": "P", "codopant": "Ca", "share": 75}, "added_cations_1e14_per_cm2": {"Ca": 5.44, "P": 1.81}, "method": "Learned potentials made this structure. NEP89 quenched the two films, and PET-MAD relaxed them, and then, with every mass set to 25 u, melted the middle of the stack at 5000 K, held it at 3200 K for 4.5 ps, cooled it to 1400 K in 9 ps and then to 100 K, and relaxed it. r²SCAN at 500 eV (PAW, Γ point, dipole correction) then relaxed it for up to 12 steps, towards 0.12 eV/Å. Atoms tagged 0 stayed where the potentials put them, and those tagged 2 moved as one body. The undoped stacks' and crystalline oxides' values were calculated beforehand in the DFT code, with the same PAW files. A threshold shift is the vacuum step of a blank, which is the same stack with a layer of HfO₂, less this stack's. In trials with P alone, no chain of bonds joined the silica to the hafnia in 3 of 16 cells. The shift of such a cell is that of two separate faces with the oxide between them, and not of a bonded gate stack.", "check_against_measurements": "This method missed its check: for six elements, differences between mean shifts were 0.32 V off, where 0.25 was allowed and predicting no change gives 0.44. That supports a large change's direction, and not its size. The other quantities are unchecked. No measured shift was compared for Ca. No measured shift was compared for P.", "limits": "There is no silicon channel, gate metal or fixed charge, and the layer was put at the interface by hand. The potentials have no explicit long-range electrostatics. PET-MAD's energies favour large dipoles more than r²SCAN's do, so it probably exaggerates differences between layers. The slab's free faces can set its gap. The melt's height is fixed by an assumed volume for each oxide, which the added thickness mostly repeats.", "note": "This is one small glass. Its step scatters from glass to glass by 0.6 to 1.2 V, depending on the layer, so only the mean of many is a prediction. A state's shares are as the DFT code divides it among the atoms, and another division would give other shares.", "zero_of_the_shifts": "The blank only adds HfO₂ to HfO₂, which should shift nothing, yet its vacuum step lies 0.26 ± 0.05 V from that of the stack with no layer, for an unknown cause. So the zero of these shifts is unsure by about that much, and those from the blank were mostly more negative than the measured ones.", "threshold_shift_of_all_cells_V": {"mean": -0.69, "standard_error": 0.088, "cells": 128, "mean_from_the_stack_with_no_layer": -0.425}, "r2SCAN": {"vacuum_step_hafnia_less_silica_eV": -2.235, "slab_gap_eV": 3.273, "highest_filled_state_shares": {"Si": 0.03, "O": 0.95, "Hf": 0.0, "Ca": 0.02, "P": 0.0}, "lowest_empty_state_shares": {"Si": 0.0, "O": 0.39, "Hf": 0.6, "Ca": 0.0, "P": 0.0}, "threshold_shift_V": 0.403, "largest_force_left_eV_per_angstrom": 0.069, "dopants": {"Ca": {"effective_coordination_number": 4.57, "oxygen_bond_angstrom": 2.315, "share_of_its_oxygens_on_Si": 0.46, "share_of_its_oxygens_on_Hf": 0.5}, "P": {"effective_coordination_number": 3.92, "oxygen_bond_angstrom": 1.538, "share_of_its_oxygens_on_Si": 0.0, "share_of_its_oxygens_on_Hf": 0.5}}, "Si_O_Si_bridges": 43, "oxygens_on_one_Si": 10, "O_O_bonds": 0}, "structure_from_the_learned_potentials": {"cell_angstrom": [10.5, 10.5, 29.0], "elements": "Si O O O O Si O Si O O O O O O O O Si O O O O Si Si O Si Si Si Si O O O O O O O O O Si O O O Si Si O O O Si O Si Si Si Si O O Si O O O O O O O Si Si O O Si Si O Si O O Hf O O O Hf O O Hf O Hf Hf Hf O O O Hf Hf Hf O O O O O O O O O O O Hf O Hf Hf O O O Hf Hf O Hf O Hf O O O O O Hf Hf O O O O O Hf O O O O Hf Hf O Hf O O O O O O O Hf Hf Ca P Ca Ca Ca O O O O Ca P Ca O O O O O O O", "tags": "1111100110011010000000000111011101111111110010011001101101101011000000012121111111212112121212121221222211211111112122222122211122122111222212221111111111111111111", "positions_angstrom": [[1.598, 9.32, 11.222], [5.524, 2.865, 9.583], [8.183, 7.364, 11.878], [2.211, 7.939, 10.671], [4.21, 0.483, 10.134], [8.188, 0.898, 6.718], [1.486, 5.811, 5.069], [4.538, 2.004, 10.591], [2.251, 5.415, 11.903], [5.612, 6.841, 7.066], [10.018, 4.666, 8.328], [8.142, 3.369, 9.608], [10.334, 6.322, 15.826], [2.063, 1.444, 7.689], [8.848, 9.239, 10.158], [3.98, 1.221, 5.74], [5.26, 0.381, 6.311], [0.76, 6.857, 7.384], [5.217, 0.581, 7.912], [10.128, 4.132, 5.822], [8.543, 2.496, 7.045], [6.962, 6.324, 7.864], [1.515, 7.2, 5.978], [6.756, 0.891, 5.906], [4.861, 9.972, 9.02], [2.728, 6.417, 10.651], [9.361, 2.415, 10.127], [8.823, 0.907, 12.652], [9.312, 0.175, 5.744], [3.232, 2.954, 10.868], [6.462, 4.293, 11.556], [4.306, 6.366, 10.632], [3.102, 7.544, 6.192], [0.147, 8.851, 11.895], [5.364, 1.957, 12.023], [2.46, 9.976, 12.364], [6.239, 9.368, 9.665], [0.167, 2.957, 12.571], [1.416, 10.381, 9.952], [10.207, 1.637, 8.989], [6.573, 5.424, 9.198], [5.668, 3.397, 12.722], [1.259, 4.335, 5.782], [4.125, 8.691, 8.327], [1.777, 5.717, 9.519], [7.865, 5.227, 6.999], [2.407, 1.551, 6.059], [2.093, 4.764, 15.772], [0.532, 4.914, 16.165], [0.943, 5.465, 8.206], [9.067, 4.085, 7.077], [7.736, 9.171, 9.021], [8.019, 1.501, 13.9], [0.387, 9.993, 7.608], [9.043, 8.656, 11.668], [8.531, 1.442, 11.155], [1.448, 0.438, 5.363], [8.469, 9.826, 12.751], [4.184, 4.09, 13.02], [7.754, 7.709, 8.297], [9.516, 3.767, 13.27], [8.077, 10.421, 8.063], [6.67, 3.97, 9.934], [2.814, 3.933, 12.12], [0.643, 8.482, 5.426], [5.111, 9.277, 5.987], [0.287, 9.986, 5.985], [4.492, 8.036, 6.87], [2.027, 2.975, 5.325], [0.948, 0.635, 8.609], [1.867, 4.512, 7.286], [0.018, 3.178, 10.969], [8.478, 9.79, 22.392], [0.582, 7.735, 17.977], [4.598, 9.783, 23.879], [6.502, 1.307, 19.052], [10.265, 1.092, 19.89], [5.377, 0.297, 16.18], [0.829, 2.742, 19.515], [2.092, 6.338, 18.562], [6.516, 6.489, 16.792], [4.518, 8.08, 19.759], [0.644, 1.028, 23.49], [9.624, 8.114, 16.369], [7.363, 1.041, 22.109], [8.696, 6.256, 20.272], [5.818, 9.417, 19.113], [5.895, 1.036, 23.503], [7.424, 6.082, 18.617], [3.236, 6.274, 22.398], [9.047, 1.118, 18.352], [1.789, 9.776, 23.917], [8.771, 4.593, 18.277], [4.598, 6.277, 23.88], [3.361, 6.293, 20.289], [1.79, 6.273, 23.917], [0.739, 6.28, 20.075], [7.043, 6.289, 23.931], [1.793, 2.774, 23.916], [0.779, 4.874, 17.892], [4.648, 4.533, 21.915], [0.646, 8.026, 23.494], [4.644, 1.031, 21.918], [0.645, 4.526, 23.493], [8.323, 3.38, 14.864], [7.516, 2.539, 16.48], [4.601, 2.785, 23.872], [8.812, 2.86, 20.291], [7.745, 2.775, 18.344], [10.056, 8.045, 19.757], [0.427, 9.342, 15.748], [4.686, 0.886, 19.752], [6.319, 4.192, 18.814], [10.165, 4.489, 19.749], [9.891, 1.04, 21.906], [3.889, 2.746, 20.149], [9.895, 8.034, 21.91], [4.648, 8.025, 21.92], [9.848, 9.789, 23.864], [5.894, 4.536, 23.505], [8.481, 6.289, 22.398], [0.667, 9.858, 19.514], [7.366, 8.037, 22.113], [7.044, 2.787, 23.925], [7.04, 9.787, 23.922], [5.836, 6.504, 19.73], [4.657, 4.647, 19.772], [3.517, 9.81, 20.321], [2.117, 1.026, 22.101], [9.849, 6.284, 23.871], [8.688, 9.738, 20.248], [8.479, 2.79, 22.394], [3.234, 9.777, 22.4], [8.51, 7.909, 18.328], [7.652, 10.036, 18.482], [4.091, 2.541, 16.203], [9.892, 4.538, 21.909], [2.121, 8.024, 22.108], [7.366, 4.543, 22.114], [2.117, 4.525, 22.103], [6.329, 3.519, 14.136], [9.851, 2.786, 23.866], [5.897, 8.033, 23.507], [3.234, 2.777, 22.395], [1.405, 10.499, 14.102], [4.091, 1.031, 16.425], [7.08, 10.146, 14.858], [6.112, 6.647, 11.852], [2.266, 3.076, 17.619], [2.869, 0.382, 15.766], [1.71, 3.143, 13.015], [7.865, 7.796, 15.089], [3.503, 4.854, 18.186], [4.316, 4.645, 15.334], [7.001, 6.534, 15.293], [1.921, 9.567, 17.513], [10.146, 3.593, 15.89], [8.233, 9.754, 16.659], [7.903, 5.324, 15.143], [3.64, 0.9, 17.985], [10.407, 1.325, 12.901], [5.788, 6.5, 14.366], [3.33, 7.892, 18.164]]}, "structure_after_r2SCAN": {"cell_angstrom": [10.5, 10.5, 29.0], "elements": "Si O O O O Si O Si O O O O O O O O Si O O O O Si Si O Si Si Si Si O O O O O O O O O Si O O O Si Si O O O Si O Si Si Si Si O O Si O O O O O O O Si Si O O Si Si O Si O O Hf O O O Hf O O Hf O Hf Hf Hf O O O Hf Hf Hf O O O O O O O O O O O Hf O Hf Hf O O O Hf Hf O Hf O Hf O O O O O Hf Hf O O O O O Hf O O O O Hf Hf O Hf O O O O O O O Hf Hf Ca P Ca Ca Ca O O O O Ca P Ca O O O O O O O", "tags": "1111100110011010000000000111011101111111110010011001101101101011000000012121111111212112121212121221222211211111112122222122211122122111222212221111111111111111111", "positions_angstrom": [[1.582, 9.347, 11.25], [5.583, 2.855, 9.617], [8.161, 7.45, 11.985], [2.136, 7.926, 10.733], [4.259, 0.49, 10.166], [8.188, 0.898, 6.718], [1.486, 5.811, 5.069], [4.596, 2.007, 10.629], [2.237, 5.392, 11.909], [5.612, 6.841, 7.066], [10.018, 4.666, 8.328], [8.187, 3.396, 9.638], [10.406, 6.538, 15.986], [2.063, 1.444, 7.689], [8.81, 9.264, 10.198], [3.98, 1.221, 5.74], [5.26, 0.381, 6.311], [0.76, 6.857, 7.384], [5.217, 0.581, 7.912], [10.128, 4.132, 5.822], [8.543, 2.496, 7.045], [6.962, 6.324, 7.864], [1.515, 7.2, 5.978], [6.756, 0.891, 5.906], [4.861, 9.972, 9.02], [2.699, 6.423, 10.673], [9.399, 2.441, 10.174], [8.85, 0.985, 12.742], [9.312, 0.175, 5.744], [3.294, 2.964, 10.896], [6.502, 4.332, 11.561], [4.28, 6.406, 10.691], [3.102, 7.544, 6.192], [0.12, 8.948, 11.931], [5.408, 1.998, 12.079], [2.472, 9.995, 12.381], [6.234, 9.354, 9.656], [0.243, 2.981, 12.619], [1.437, 10.378, 9.949], [10.215, 1.639, 9.03], [6.576, 5.43, 9.203], [5.726, 3.454, 12.744], [1.259, 4.335, 5.782], [4.125, 8.691, 8.327], [1.789, 5.719, 9.515], [7.865, 5.227, 6.999], [2.407, 1.551, 6.059], [2.146, 4.923, 15.869], [0.596, 5.12, 16.303], [0.943, 5.465, 8.206], [9.067, 4.085, 7.077], [7.736, 9.173, 9.025], [8.095, 1.6, 14.016], [0.387, 9.993, 7.608], [9.019, 8.737, 11.728], [8.556, 1.523, 11.244], [1.448, 0.438, 5.363], [8.45, 9.916, 12.809], [4.241, 4.155, 13.03], [7.754, 7.709, 8.297], [9.651, 3.829, 13.369], [8.077, 10.421, 8.063], [6.709, 3.984, 9.945], [2.867, 3.942, 12.136], [0.643, 8.482, 5.426], [5.111, 9.277, 5.987], [0.287, 9.986, 5.985], [4.492, 8.036, 6.87], [2.027, 2.975, 5.325], [0.948, 0.635, 8.609], [1.867, 4.512, 7.286], [0.064, 3.194, 11.021], [8.665, 10.081, 22.543], [0.702, 8.006, 18.11], [4.785, 10.074, 24.029], [6.643, 1.589, 19.178], [10.387, 1.376, 20.018], [5.39, 0.501, 16.189], [0.971, 3.014, 19.652], [2.226, 6.615, 18.706], [6.78, 6.628, 16.899], [4.652, 8.374, 19.895], [0.831, 1.32, 23.64], [9.73, 8.348, 16.493], [7.55, 1.332, 22.26], [8.854, 6.537, 20.424], [5.948, 9.704, 19.233], [6.082, 1.327, 23.653], [7.573, 6.35, 18.776], [3.422, 6.565, 22.549], [9.175, 1.392, 18.465], [1.976, 10.067, 24.067], [8.921, 4.866, 18.433], [4.785, 6.569, 24.03], [3.503, 6.584, 20.436], [1.977, 6.564, 24.067], [0.891, 6.56, 20.224], [7.23, 6.581, 24.081], [1.98, 3.066, 24.066], [0.91, 5.139, 18.026], [4.835, 4.825, 22.065], [0.833, 8.318, 23.644], [4.831, 1.322, 22.068], [0.832, 4.817, 23.643], [8.398, 3.536, 14.929], [7.563, 2.823, 16.598], [4.788, 3.077, 24.022], [8.97, 3.131, 20.437], [7.884, 3.056, 18.447], [10.199, 8.327, 19.896], [0.542, 9.551, 15.848], [4.832, 1.174, 19.88], [6.48, 4.468, 19.006], [10.311, 4.761, 19.892], [10.078, 1.332, 22.056], [4.047, 3.031, 20.298], [10.082, 8.326, 22.06], [4.835, 8.317, 22.071], [10.035, 10.081, 24.014], [6.082, 4.827, 23.655], [8.668, 6.581, 22.548], [0.804, 10.144, 19.646], [7.553, 8.329, 22.263], [7.231, 3.078, 24.075], [7.228, 10.078, 24.072], [5.966, 6.797, 19.846], [4.797, 4.939, 19.907], [3.676, 10.104, 20.476], [2.304, 1.317, 22.252], [10.036, 6.575, 24.022], [8.84, 10.031, 20.394], [8.666, 3.082, 22.544], [3.421, 10.068, 22.55], [8.649, 8.193, 18.487], [7.789, 10.307, 18.612], [4.236, 2.811, 16.324], [10.08, 4.829, 22.059], [2.308, 8.316, 22.259], [7.552, 4.834, 22.264], [2.304, 4.817, 22.254], [6.41, 3.643, 14.144], [10.038, 3.077, 24.016], [6.084, 8.324, 23.658], [3.42, 3.069, 22.545], [1.546, 10.66, 14.152], [4.17, 1.303, 16.524], [7.117, 10.254, 14.96], [6.121, 6.694, 11.849], [2.4, 3.344, 17.74], [2.877, 0.743, 15.911], [1.801, 3.116, 13.052], [7.984, 7.986, 15.18], [3.63, 5.133, 18.331], [4.367, 4.834, 15.307], [7.144, 6.705, 15.367], [2.021, 9.844, 17.631], [10.17, 3.822, 16.054], [8.308, 9.984, 16.776], [8.016, 5.502, 15.079], [3.797, 1.163, 18.102], [10.449, 1.36, 12.962], [5.861, 6.695, 14.533], [3.447, 8.181, 18.316]]}, "run_times": ["melt and quench of 2 cells with the learned potential PET-MAD, 64 runs (163 atoms): 2,156 to 5,299 s each on 4 vCPUs (AMD EPYC, Intel Xeon).", "r²SCAN relaxation, 128 runs (163 atoms): 114 to 1,486 s each on 16 vCPUs (AMD EPYC, Intel Xeon).", "HSE06 single point, 4 runs (163 atoms): 415 to 686 s each on 16 vCPUs (AMD EPYC, Intel Xeon)."]}